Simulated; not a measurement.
{"formula": "ScNi2Zn", "space_group": "Fm-3m", "property": "Bader charges", "method": {"name": "r²SCAN, with Bader's analysis of the density", "program": "our DFT code", "known_error": "In our tests on over 100 crystals, our DFT code's and VASP's mean charges of an element differed by 0.01 e in the median, and by about 0.3 e at most, in perchlorates, where our DFT code's match a calculation with all the electrons."}, "notes": ["A Bader charge is not an oxidation state: in a salt it's usually smaller, and in an alloy it also counts how the atoms share the space.", "Our own script averages the atoms' charges, and gives any maximum of the density on a bond between two like atoms of a non-metal or metalloid to those atoms.", "Electrons between the atoms, as in an electride, count as an atom's unless the density has a maximum there."], "structure": {"cell": {"a": 5.979}, "sites": [["Sc", "4a", 0, 0, 0], ["Ni", "8c", 0.25, 0.25, 0.25], ["Zn", "4b", 0.5, 0.5, 0.5]], "relaxed_in": "r²SCAN", "starting_structure": "a calculated one from the Materials Project"}, "values": {"mean_charges_e": {"Sc": 1.52, "Ni": -0.72, "Zn": -0.08}, "mean_basin_volumes_Å3": {"Sc": 9.8, "Ni": 15.1, "Zn": 13.5}}, "ground_state": {"method": "r²SCAN", "program": "our DFT code", "energy_above_hull_meV_per_atom": 48, "magnetic_order": "none"}, "run_times": {"this_property": ["Our DFT code, r²SCAN single point with Bader charges (4 atoms, 16×16×16 k-mesh): 12 s on 4 vCPUs (AMD EPYC)."]}}